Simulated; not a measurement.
{"step": "SiO* → O* + Si*", "face": "Al₃Ti(110)", "about": "Part of a survey of atoms and small clusters of C, B, Si and P, some with N or O, which a precursor or co-reactant might leave in the thermal atomic layer deposition of Al3Ti on itself. The slab was cut from the crystal at rev-vdW-DF2's lattice (a = 3.833, c = 8.610 Å), and is 8.1 Å thick, with its lowest 57% of atoms held and Al outermost. In rev-vdW-DF2 it had the lowest surface energy of 23 endings of 9 low-index faces that aren't polar, each in its smallest cell, at chemical potentials midway between those of the film's equilibria with its two neighbouring solids. In rev-vdW-DF2's tests of this slab with Cl, CO and an adatom, a finer k-mesh than the energies' moved an energy of adsorption by up to 0.03 eV (1.9%), a wider cell (where the site was the same) by 0.007 eV (0.5%), and more held layers by 0.07 eV (4.5%), where the percentages are of those energies' mean size.", "method": "Plane-wave PAW DFT in our DFT code. rev-vdW-DF2 made the structures and vibrations, from starts that learned potentials proposed, and r²SCAN+rVV10, optB88-vdW and RPBE are single points on those structures. optB88-vdW is close kin to rev-vdW-DF2, so their agreement shows little, and RPBE has no dispersion, so it binds large fragments too weakly. A star marks what is adsorbed. Each fragment is alone in its cell on a clean face, where a film that grows is crowded and rough. Energies are electronic, with no zero-point energy unless they say so. The slab is Al66Ti18, with its lowest 48 atoms held, in a cell of 1.40 nm² by 22.5 Å, with a dipole correction. Its k-mesh is 2×2 shifted for structures and 3×3 shifted for energies, which are extrapolated from a Gaussian smearing of 0.2 eV. Each energy had a search for lower electronic states. rev-vdW-DF2's also tested for a magnet, and the other methods have spin only where it found one. Wavenumbers are with the slab held still, so by the reduced mass the stretch of a bond to one of its atoms is too low, by up to about half where that atom is much the lighter. Reactants and products are each at their lowest found, and apart, from runs that aren't among those timed here. Free molecules and solids were relaxed in rev-vdW-DF2 too, in cells and meshes of their own, and each method has one cutoff for them and the slab. Atoms count as bonded within 1.22 times the sum of their covalent radii plus 0.1 Å, and hollows of different stacking aren't told apart.", "search": "The learned potential PET-MAD began 18 scans and 40 guesses with the bonds half made, and refined the lowest, which it also tried at 24 other places. Another learned potential climbed from 32 copies of the lowest tops. DFT tried 2 of the lowest paths, and a lower one may exist. Moves between sites and conformers are taken to be faster than the step. One calculator jumped between all these structures, which is the likely cause of any warning on its trajectory's energy.", "known_errors": ["Against 15 barriers of small molecules on Ru, Rh, Ir and NiAl, derived from measurements (three are those of functionals that match molecular beams, one of them RPBE), the mean absolute error was 0.41 eV (46% of the mean size) in rev-vdW-DF2, 0.50 (55%) in r²SCAN+rVV10, 0.35 (39%) in optB88-vdW and 0.16 (18%) in RPBE. On average rev-vdW-DF2 put the 7 from the gas 0.56 eV (77%) too low, the 5 splittings on the surface 0.29 eV (31%) too low and the 3 recombinations 0.28 eV (22%) too high. In rev-vdW-DF2, 29 differences between them of over 0.2 eV (0.87 on average) were 58% off, and 86% had the right sign. So rev-vdW-DF2 missed our pass mark (0.2 eV and 25%, with differences under 50% off and 85% right in sign). RPBE met it. Trends between faces are barely tested. No measured case had a halogen, a precursor or a large ligand, or was on Mo or a silicide.", "No measured case had B, Si, P, a bare cluster or a C–C scission, and the error in an energy of formation grows with each atom.", "A random 162 steps were searched again on PET-MAD alone, about three times as hard and from another seed. In rev-vdW-DF2 its top was over 0.1 eV lower (about 14% of a typical barrier) in 24, and that much higher in 11. Only 10 of the lower ones were converged saddles that lead to the products, and those were at most 0.5 eV lower.", "As a test of the program alone, VASP made r²SCAN+rVV10 single points on the same structures for 1099 steps of smaller fragments without spin. Its barriers differed from our DFT code's by a mean 0.004 eV (0.6% of their mean size), and by at most 0.03."], "outcome": "On the lowest proposed path DFT found no saddle, and its start relaxed straight to the products. The top is no stationary point: DFT relaxed it with its reacting coordinates held where PET-MAD's path was highest, and with springs on any other bond within the adsorbate that was about to part.", "top_above_the_reactants_eV": {"rev-vdW-DF2": -0.1, "r²SCAN+rVV10": -0.13, "optB88-vdW": -0.06, "RPBE": -0.12, "range": "0.07 eV, 68% of their mean size (0.07 eV without RPBE)"}, "top_above_the_free_molecule_eV": {"rev-vdW-DF2": -2.65, "r²SCAN+rVV10": -2.96, "optB88-vdW": -2.61, "RPBE": -2.0, "range": "0.96 eV, 38% of their mean size (0.35 eV without RPBE)", "signs": "agree"}, "reaction_energy_eV": {"rev-vdW-DF2": -0.85, "r²SCAN+rVV10": -1.0, "optB88-vdW": -0.83, "RPBE": -0.95, "range": "0.17 eV, 19% of their mean size (0.17 eV without RPBE)", "signs": "agree"}, "rates": {"about": "By transition-state theory, at kT/h over the highest in free energy of the top and the two sides, with no tunnelling, diffusion or count of equivalent paths. Where two fragments meet, a constant is per site, and is to be multiplied by both coverages. The adsorbate's atoms vibrate harmonically on a rigid slab, with imaginary modes and those under 50 cm⁻¹ raised to that, which understates the entropy of what is loosely bound.", "°C": [200, 300, 400], "forward": "In every method its free energy only falls, so it's at the theory's ceiling of kT/h, about 1e13 per s.", "backward": {"rev-vdW-DF2_zero_point_change_to_the_top_eV": -0.02, "rev-vdW-DF2_prefactor_over_the_top_at_300_°C_per_s": "3.3e+12", "log10_rate_constant_per_s": {"rev-vdW-DF2": [3.9, 5.5, 6.7], "r²SCAN+rVV10": [2.3, 4.2, 5.6], "optB88-vdW": [4.0, 5.7, 6.8], "RPBE": [2.8, 4.7, 6.0], "range": [1.7, 1.5, 1.2], "range_without_RPBE": [1.7, 1.5, 1.2]}}, "from_the_gas": {"about": "Of an ideal gas that is trapped at every collision, and then either leaves or takes this step, on 15 sites a nm².", "collisions_per_site_and_s_at_10_Pa": [12000.0, 11000.0, 10000.0], "log10_chance_per_collision": {"rev-vdW-DF2": [0.0, 0.0, 0.0], "r²SCAN+rVV10": [0.0, 0.0, 0.0], "optB88-vdW": [0.0, 0.0, 0.0], "RPBE": [0.0, 0.0, 0.0], "range": [0.0, 0.0, 0.0], "range_without_RPBE": [0.0, 0.0, 0.0]}}}, "in_rev-vdW-DF2": {"apart": {"SiO*": "O to 2 Al and 1 Ti; Si to 2 Al and 1 Ti", "O*": "O to 2 Al and 1 Ti", "Si*": "Si to 5 Al"}, "along_the_path": {"top": {"eV_against_the_top_on_the_structures_mesh": 0.0, "parting_O1–Si2_Å": 1.99, "bonded": "O to 2 Al and 1 Ti; Si to 3 Al and 1 Ti"}, "after": {"eV_against_the_top_on_the_structures_mesh": -0.81, "parting_O1–Si2_Å": 3.46, "bonded": "O to 2 Al and 1 Ti; Si to 5 Al and 1 Ti"}}, "at_the_top": {"bonds_to_the_slab_Å": {"O1–Al(s)": [1.88, 1.88], "O1–Ti(s)": [2.3], "Si2–Al(s)": [2.55, 2.56, 2.6], "Si2–Ti(s)": [2.81]}, "own_bonds_Å": {"O1–Si2": 1.99}, "bader_charge_e": -2.28, "bader_charges_e": {"O1": -1.7, "Si2": -0.58}, "work_function_eV": {"clean": 4.3, "with_it": 4.3}, "d_band_centre_of_the_bonded_atoms_when_clean_eV": 1.23, "largest_move_of_a_slab_atom_Å": 0.32, "wavenumbers_cm-1": "90 223 249 262 330 437", "structure_Å": "O1 0.00 0.00 0.67; Si2 1.52 1.22 1.08; Ti(s) -0.09 1.31 -1.22; Al(s) -1.56 -0.80 0.02; Al(s) 1.38 -1.10 0.03; Al(s) 2.63 1.32 -1.27; Al(s) 1.21 3.55 0.05"}}, "notes": ["Another path has a saddle in rev-vdW-DF2, at +0.48 eV from this top.", "No barrier was sought between the gas and its adsorbed state.", "In rev-vdW-DF2, r²SCAN+rVV10, optB88-vdW, RPBE the top lies below the reactants or the products, so the barrier is only the rise to the higher of those."], "run_times": ["a search for a fragment's poses with the learned potential PET-MAD (86 atoms): 188 s on 16 vCPUs (AMD EPYC).", "a search for a step's saddles with the learned potential PET-MAD (86 atoms): 1,238 s on 16 vCPUs (AMD EPYC).", "rev-vdW-DF2 search for a saddle and its ends in our DFT code, with the learned potential PET-MAD choosing the steps (86 atoms): 549 s on 16 vCPUs (Intel Xeon).", "rev-vdW-DF2 relaxation of a slab in our DFT code (84 atoms): 22 s on 16 vCPUs (AMD EPYC).", "rev-vdW-DF2 single point on a slab in our DFT code, with a search for lower electronic states, 3 runs (84 to 86 atoms): 23 to 288 s each on 16 vCPUs (AMD EPYC, Intel Xeon).", "r²SCAN+rVV10 single point on a slab in our DFT code, with a search for lower electronic states, 2 runs (84 to 86 atoms): 110 to 327 s each on 16 vCPUs (AMD EPYC, Intel Xeon).", "optB88-vdW single point on a slab in our DFT code, with a search for lower electronic states, 2 runs (84 to 86 atoms): 34 to 43 s each on 16 vCPUs (AMD EPYC).", "RPBE single point on a slab in our DFT code, with a search for lower electronic states, 2 runs (84 to 86 atoms): 26 to 31 s each on 16 vCPUs (AMD EPYC).", "searches for saddles and their ends with a learned potential, and not DFT (86 atoms): 19 s on one shared H100.", "rev-vdW-DF2 force constants of an adsorbate by finite differences in our DFT code (86 atoms): 127 s on 16 vCPUs (AMD EPYC)."]}